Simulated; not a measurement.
{"formula": "PtOF2", "space_group": "Pca2_1", "property": "point defect", "of": {"defect": "Cl on O's site"}, "method": {"name": "r²SCAN+rVV10 supercell at one k-point, searched from several starting structures in PBEsol, relaxed in VASP, given its energies by single points in our DFT code, corrected for its size, and set against HSE06's band edges", "program": "VASP 6.6.1 for the supercells' structures, with our DFT code for their energies, our DFT code for the band edges and the permittivity, and pydefect 0.10.1 for the correction", "known_error": "Twenty donors' levels were 0.15 eV from measured ones on average, but the seven deeper than 0.1 eV were 0.4 off and the worst 1.4; formation energies were 0.5 eV off for Schottky and Frenkel pairs, nearly all in halides, and a like calculation of neutral oxygen vacancies was 0.8 eV off. All those tests but the oxygen vacancies' had VASP's energies for the supercells, and not our DFT code's. The cells weren't relaxed again in our DFT code, which would usually change the energies only slightly. A capture's relaxation and emission peak are more sensitive to that."}, "notes": ["Charges from +1 to −1 were calculated, in a supercell of 64 atoms whose images lie 9.8 Å apart. There, at one mean-value k-point, away from Γ, VASP relaxed eleven defect structures with PBEsol, and then, with r²SCAN+rVV10, the best at each charge that the defect held. A relaxation stops, often at its first step in the second functional, once it is predicted to gain under 4 meV more in the first or 8 meV in the second, and that gain is counted. One that runs out of steps may have up to 50 meV left. The size correction (after Kumagai and Oba) uses a static permittivity of 4.4 to 8.6 by axis.", "The remaining notes are on the crystal's structure and ground state.", "With spin–orbit coupling a gap in r²SCAN+rVV10 is usually too narrow, so it needn't be nearer the real one than the gap without."], "caution": "Some of these results are doubtful; see the notes after them.", "structure": {"cell": {"a": 4.895, "b": 7.478, "c": 4.938}, "sites": [["Pt", "4a", 0.007, 0.1625, 0], ["O", "4a", 0.1461, 0.0721, 0.3508], ["F", "4a", 0.1541, 0.3816, 0.1218], ["F", "4a", 0.1644, 0.7339, 0.1675]], "relaxed_in": "r²SCAN+rVV10", "starting_structure": "a calculated one from the Open Quantum Materials Database"}, "values": {"host_band_gap_eV": 2.42, "stable_charges": [1, 0], "further_charges_may_be_stable": true, "transition_levels": [{"charges": "+1/0", "above_valence_band_eV": 1.65, "below_conduction_band_eV": 0.77}], "formation_energy_with_fermi_level_at_valence_band_top_eV": {"+1": 1.24, "0": 2.88, "-1": 5.62}, "formation_energy_with_fermi_level_in_mid_gap_eV": 2.44, "growth_for_these_energies": {"chemical_potentials_from_elements_at_0_K_eV": {"Cl": -1.2, "O": -0.94}, "in_equilibrium_with": ["the phases into which the crystal would decompose, in its place", "Cl₂ gas at 1000 K and 1 bar", "solid PtO₂ from the Materials Project", "solid Pt₃O₄ from the Materials Project"]}, "unpaired_electrons": {"+1": 0, "0": 1}, "capture_of_a_carrier": {"charge_before": 0, "captures": "hole", "zero_phonon_line_eV": 1.65, "relaxation_energy_eV": 0.21, "mean_phonon_energy_meV": 49, "huang_rhys_factor": null, "classical_barrier_to_nonradiative_capture_eV": null, "emission_peak_if_radiative_eV": 1.44, "emission_width_at_300_K_eV": 0.27}}, "ground_state": {"method": "r²SCAN+rVV10", "program": "our DFT code", "energy_above_hull_meV_per_atom": 40, "magnetic_order": "none"}, "notes_on_the_results": {"notes": ["Aligned by the mean electrostatic potential, HSE06's valence-band top lies 1.04 eV below r²SCAN+rVV10's, and its conduction-band bottom 0.42 eV above r²SCAN+rVV10's, whose gap is 0.95 eV with the supercell's settings. These values leave out spin–orbit coupling, which narrows the ground state's gap by 0.18 eV. Unless it is said below, a deep level stays put while those edges move, so its depth changes by that edge's shift.", "The formation energies and levels are from single points in our DFT code with r²SCAN+rVV10, at the same k-point, on the structures that VASP relaxed: the perfect cell's and the defect's at charges of +1, 0 and −1. The elements' energies are our DFT code's too, as the chemical potentials are. The structures, the spins, the orbitals that decide which states count and the relaxation that follows a capture are VASP's. So are r²SCAN's own gap and band edges above.", "No negative state was found to be stable in the gap (though the crossing (0/−1) lies only 0.32 eV inside the conduction band).", "At a charge of +1, it has 3 Pt at 2.19 to 2.27 Å, 2 F at 2.53 to 2.66 Å and 2 O at 2.67 Å, where O had 3 Pt at 1.97 to 2.04 Å, 2 F at 2.58 to 2.62 Å and 2 O at 2.67 Å. At a charge of 0, with one unpaired electron and 53% of the atoms' spin on two Pt, it has 3 Pt at 2.21 to 2.26 Å, 2 F at 2.57 to 2.69 Å and 1 O at 2.69 Å, where O had 3 Pt at 1.97 to 2.04 Å, 2 F at 2.58 to 2.62 Å and 1 O at 2.67 Å.", "By these energies the crystal can't form from F₂ and O₂ at 1000 K and 1 bar (−1.09 eV for F and −1.10 eV for O), so, of the growths that its competing phases allow, the one that needs the least of those gases is taken, whether or not it is the best. These energies put the crystal 40 meV per atom above its competing phases of other formulas, so it is taken as level with them, which narrows the chemical potentials' range or fixes them.", "At a charge of 0 the defect can capture a hole from the valence-band top, which frees 1.65 eV. The atoms then move, by 1.4 amu^½ Å in mass-weighted distance, and give 0.21 eV to phonons, so the emission peaks at 1.44 eV. Of that relaxation, 0.06 eV is the correction for the cell's size, mostly for the ions' polarisation beyond it. The motion and its forces are only those within the cell. By the forces that set off that motion, the phonons' mean energy is 49 meV. That makes the band 0.24 eV wide at half its height in the cold, and 0.27 eV at 300 K. The classical barrier to capture and the Huang–Rhys factor are too sensitive to the small forces that were left on the initial structure to be given. Any error in HSE06's gap passes into these energies. Stiff modes rule the phonons' mean energy, so a Huang–Rhys factor made from it would be a lower bound. In our tests in GaN, this method's emission peaks were 0.15 to 0.9 eV too low.", "At a charge of −1 the extra electrons spread widely from each of the search's usual starting structures that settled in PBEsol, whose conduction band lies too low. So four distorted starting structures were relaxed again at a k-point where that band lies 0.17 eV higher. None gave a settled structure with those electrons localised in the gap. A DX centre isn't ruled out.", "At a charge of −1, where it isn't stable, the last carriers may be the band's own, which only so small a cell holds near the defect. Only the nearest neighbours are listed, so longer bonds may be left out. In such a compound of Pt, HSE06's gap may be too wide as well as too narrow, and the levels' depths err with it. The edges' error also passes into the formation energies of charged states, and of those with a shallow or localised carrier.", "The remaining notes are on the crystal's structure and ground state.", "In our tests on compounds of Rh, Ir, Pd, Pt or Au with oxygen or a halogen, so narrow a gap in r²SCAN+rVV10 was typically 45 to 65% narrower than HSE06's, which may itself be too wide."]}, "run_times": {"this_property": ["Our DFT code, r²SCAN single point, 2 runs (16 atoms): 10 s (75 k-points) and 19 s (216 k-points) on 4 vCPUs (AMD EPYC).", "Our DFT code, r²SCAN single point with band energies (16 atoms, 75 k-points, bands at 95 k-points): 14 s on 16 vCPUs (AMD EPYC).", "Our DFT code, r²SCAN single point with band energies (16 atoms, 75 k-points, bands at 28 k-points): 15 s on 4 vCPUs (AMD EPYC).", "Our DFT code, HSE06 single point with band energies (16 atoms, 96 k-points, bands at 1 k-point): 93 s on 16 vCPUs (AMD EPYC).", "Our DFT code, r²SCAN single point with band energies (16 atoms, 96 k-points, bands at 4 k-points): 16 s on 4 vCPUs (AMD EPYC).", "Our DFT code, r²SCAN DFPT Γ-point phonons, permittivity and Born charges with their ground state (16 atoms, 150 k-points, further k-points of its own for the field's response): 90 s on 16 vCPUs (AMD EPYC).", "pydefect, finite-size charge corrections, 13 runs: 2 s each on 4 vCPUs, summing to 26 s.", "Our DFT code, r²SCAN+rVV10 single point, 4 runs (64 atoms, 1 k-point): from 20 s (charged cell) to 37 s (spin-polarised, charged cell) on 4 vCPUs (Intel Xeon), summing to 2.1 min.", "Our DFT code, r²SCAN+rVV10 single point with band energies (16 atoms, 96 k-points, bands at 4 k-points): 34 s on 4 vCPUs (Intel Xeon).", "Its runs, timed or not, include those on the perfect crystal, and any on an element, but not those behind its hull of competing phases."]}}